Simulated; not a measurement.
{"material": "amorphous SiO₂/largely crystalline HfO₂ with an oxide layer of 50% Ce and 50% Y", "family": "dipole layers between amorphous silica and largely crystalline hafnia", "design": {"dopant": "Y", "codopant": "Ce", "share": 50}, "added_cations_1e14_per_cm2": {"Ce": 3.63, "Y": 3.63}, "method": "Learned potentials made this structure. NEP89 quenched the two films, and PET-MAD relaxed them, and then, with every mass set to 25 u, melted the middle of the stack at 5000 K, held it at 3200 K for 4.5 ps, cooled it to 1400 K in 9 ps and then to 100 K, and relaxed it. r²SCAN at 500 eV (PAW, Γ point, dipole correction) then relaxed it for up to 12 steps, towards 0.12 eV/Å. Atoms tagged 0 stayed where the potentials put them, and those tagged 2 moved as one body. The undoped stacks' and crystalline oxides' values were calculated beforehand in the DFT code, with the same PAW files. A threshold shift is the vacuum step of a blank, which is the same stack with a layer of HfO₂, less this stack's.", "check_against_measurements": "This method missed its check: for six elements, differences between mean shifts were 0.32 V off, where 0.25 was allowed and predicting no change gives 0.44. That supports a large change's direction, and not its size. The other quantities are unchecked. No measured shift was compared for Ce. Measured with Y alone, in other stacks: −0.14 V for 0.1 nm of its oxide, and −0.22 V for 0.7 nm (Zheng et al., IEEE Transactions on Electron Devices, 2022).", "limits": "There is no silicon channel, gate metal or fixed charge, and the layer was put at the interface by hand. The potentials have no explicit long-range electrostatics. PET-MAD's energies favour large dipoles more than r²SCAN's do, so it probably exaggerates differences between layers. The slab's free faces can set its gap. The melt's height is fixed by an assumed volume for each oxide, which the added thickness mostly repeats.", "note": "This is one small glass. Its step scatters from glass to glass by 0.6 to 1.2 V, depending on the layer, so only the mean of many is a prediction. A state's shares are as the DFT code divides it among the atoms, and another division would give other shares.", "zero_of_the_shifts": "The blank only adds HfO₂ to HfO₂, which should shift nothing, yet its vacuum step lies 0.26 ± 0.05 V from that of the stack with no layer, for an unknown cause. So the zero of these shifts is unsure by about that much, and those from the blank were mostly more negative than the measured ones.", "threshold_shift_of_all_cells_V": {"mean": -0.413, "standard_error": 0.062, "cells": 125, "mean_from_the_stack_with_no_layer": -0.145}, "r2SCAN": {"vacuum_step_hafnia_less_silica_eV": -1.748, "slab_gap_eV": 1.351, "highest_filled_state_shares": {"Si": 0.03, "O": 0.94, "Hf": 0.0, "Y": 0.03, "Ce": 0.0}, "lowest_empty_state_shares": {"Si": 0.0, "O": 0.04, "Hf": 0.0, "Y": 0.0, "Ce": 0.96}, "threshold_shift_V": 0.355, "largest_force_left_eV_per_angstrom": 0.096, "dopants": {"Ce": {"effective_coordination_number": 4.5, "oxygen_bond_angstrom": 2.227, "share_of_its_oxygens_on_Si": 0.09, "share_of_its_oxygens_on_Hf": 0.91}, "Y": {"effective_coordination_number": 5.13, "oxygen_bond_angstrom": 2.26, "share_of_its_oxygens_on_Si": 0.47, "share_of_its_oxygens_on_Hf": 0.63}}, "Si_O_Si_bridges": 42, "oxygens_on_one_Si": 13, "O_O_bonds": 0}, "structure_from_the_learned_potentials": {"cell_angstrom": [10.5, 10.5, 29.0], "elements": "Si O O O O O O O O O Si Si O Si O O O O O Si O O Si Si Si O O Si O O O O O Si Si Si Si O O O Si O Si O O Si O Si O O O O O O O Si Si O O Si O Si Si O O Si O O O O O Si Hf Hf O Hf Hf O O O Hf O Hf O O O O O O O O O O O Hf Hf O O O O O O O O O O O Hf O O O Hf O Hf Hf O Hf O O Hf O Hf Hf O O Hf O O Hf O O Hf Hf O Hf O O O Hf O Hf O O Hf O Y Y Y O O O O O Ce O O O Ce O Y O Ce O Ce O O", "tags": "0100100000001111101000011001101000111101010101101010101100100110000111101112121222122222222111221122211212211212121112121222111221112121111212211111111111111111111111", "positions_angstrom": [[1.001, 0.464, 6.163], [0.787, 9.122, 9.64], [0.733, 9.462, 5.536], [10.414, 1.648, 5.821], [5.92, 5.094, 14.999], [9.079, 9.995, 8.5], [3.467, 5.588, 7.375], [7.79, 6.24, 5.175], [2.524, 7.428, 5.55], [0.857, 7.606, 7.488], [3.625, 1.691, 6.626], [9.263, 5.832, 5.758], [7.328, 3.597, 12.106], [0.403, 9.507, 14.059], [7.073, 1.001, 12.428], [7.193, 6.149, 12.027], [9.499, 8.031, 11.243], [1.061, 4.887, 7.724], [4.539, 2.204, 15.609], [0.24, 6.236, 8.118], [2.949, 3.075, 7.113], [9.174, 3.035, 7.854], [0.988, 7.881, 5.885], [6.862, 4.825, 11.141], [3.7, 4.399, 11.001], [4.939, 6.402, 5.227], [7.831, 2.153, 5.797], [0.55, 1.224, 11.809], [0.314, 6.47, 9.701], [4.55, 7.909, 7.307], [4.638, 1.527, 10.207], [6.599, 3.22, 7.854], [0.977, 0.293, 7.769], [2.572, 4.368, 7.987], [7.913, 2.111, 11.658], [0.074, 10.429, 9.056], [0.44, 7.87, 10.549], [7.188, 9.084, 10.355], [10.41, 6.859, 5.165], [2.911, 5.454, 11.915], [3.802, 6.824, 6.342], [7.901, 2.217, 10.006], [9.294, 2.764, 6.231], [7.73, 4.745, 9.728], [5.089, 1.95, 5.959], [5.693, 8.47, 10.577], [2.962, 4.2, 9.548], [7.906, 3.385, 8.832], [1.672, 7.812, 11.595], [3.947, 0.714, 7.86], [4.3, 0.654, 12.75], [9.305, 6.053, 7.382], [0.046, 1.038, 10.224], [6.349, 5.993, 7.337], [9.883, 9.823, 15.3], [3.663, 1.505, 11.528], [7.565, 9.588, 8.831], [6.233, 4.165, 5.4], [1.977, 9.827, 14.494], [6.339, 5.727, 5.73], [6.504, 0.295, 8.605], [4.943, 0.408, 9.094], [10.402, 9.181, 16.759], [2.498, 0.951, 5.715], [7.126, 8.416, 7.812], [6.422, 2.822, 6.268], [9.533, 4.225, 5.505], [0.189, 10.357, 12.706], [5.632, 7.157, 9.619], [3.629, 3.057, 11.879], [4.596, 9.514, 9.911], [5.906, 7.376, 8.042], [1.5, 5.874, 16.623], [9.25, 1.488, 20.072], [9.135, 8.688, 17.611], [8.805, 7.032, 23.406], [5.295, 10.03, 19.322], [1.802, 8.286, 21.822], [2.017, 3.818, 17.109], [1.805, 0.311, 22.017], [3.554, 9.698, 22.306], [5.304, 8.286, 21.824], [5.354, 3.221, 19.625], [0.057, 5.882, 23.83], [3.554, 3.075, 23.777], [8.804, 5.559, 22.02], [0.054, 8.322, 23.779], [5.303, 3.035, 21.82], [7.05, 3.074, 23.776], [7.054, 8.324, 23.781], [3.556, 0.635, 23.83], [1.614, 8.406, 18.94], [1.422, 5.141, 14.752], [5.225, 4.252, 17.898], [3.554, 4.447, 22.306], [0.054, 9.697, 22.308], [0.348, 4.755, 20.222], [3.567, 4.062, 20.138], [0.055, 3.074, 23.775], [7.053, 0.635, 23.835], [1.805, 3.037, 21.821], [0.43, 0.084, 17.44], [3.637, 6.967, 20.181], [3.555, 5.884, 23.833], [9.973, 7.058, 19.819], [8.803, 8.286, 21.824], [5.306, 0.31, 22.016], [1.807, 10.339, 19.036], [2.324, 1.806, 18.71], [5.303, 5.561, 22.017], [2.276, 0.641, 11.31], [7.054, 9.697, 22.31], [10.154, 5.54, 17.263], [1.806, 7.031, 23.404], [1.747, 3.67, 19.15], [7.538, 7.716, 14.136], [6.085, 3.501, 16.172], [8.803, 0.31, 22.021], [5.105, 8.629, 17.976], [5.305, 1.782, 23.404], [7.264, 1.943, 15.472], [8.804, 1.782, 23.406], [5.304, 7.032, 23.406], [7.053, 5.885, 23.83], [3.458, 6.844, 16.588], [1.655, 6.347, 13.133], [0.322, 2.284, 15.578], [0.055, 0.634, 23.831], [1.805, 1.784, 23.404], [7.052, 9.556, 20.206], [10.499, 10.405, 20.189], [3.228, 8.738, 15.902], [7.053, 4.448, 22.305], [8.173, 0.948, 18.665], [0.055, 4.447, 22.305], [7.894, 3.724, 17.26], [7.093, 4.05, 20.168], [7.333, 6.737, 18.972], [8.472, 8.239, 19.419], [1.807, 5.562, 22.014], [1.485, 6.851, 20.088], [3.55, 8.325, 23.776], [8.803, 3.036, 21.822], [8.901, 7.048, 12.794], [2.161, 5.7, 18.589], [9.046, 1.802, 16.837], [3.178, 9.262, 12.506], [10.427, 3.49, 13.782], [1.276, 2.374, 12.716], [4.884, 9.201, 14.85], [0.148, 7.915, 13.752], [10.195, 2.731, 18.876], [5.161, 8.215, 12.065], [2.373, 1.834, 16.302], [10.165, 5.522, 12.799], [5.273, 4.764, 10.83], [1.053, 8.047, 16.391], [5.642, 6.959, 14.02], [3.525, 9.993, 20.183], [5.898, 0.697, 14.23], [9.472, 2.101, 12.194], [4.605, 6.542, 18.557], [5.404, 1.43, 18.878], [8.833, 5.009, 18.785], [3.013, 10.272, 17.19], [3.099, 7.47, 13.982]]}, "structure_after_r2SCAN": {"cell_angstrom": [10.5, 10.5, 29.0], "elements": "Si O O O O O O O O O Si Si O Si O O O O O Si O O Si Si Si O O Si O O O O O Si Si Si Si O O O Si O Si O O Si O Si O O O O O O O Si Si O O Si O Si Si O O Si O O O O O Si Hf Hf O Hf Hf O O O Hf O Hf O O O O O O O O O O O Hf Hf O O O O O O O O O O O Hf O O O Hf O Hf Hf O Hf O O Hf O Hf Hf O O Hf O O Hf O O Hf Hf O Hf O O O Hf O Hf O O Hf O Y Y Y O O O O O Ce O O O Ce O Y O Ce O Ce O O", "tags": "0100100000001111101000011001101000111101010101101010101100100110000111101112121222122222222111221122211212211212121112121222111221112121111212211111111111111111111111", "positions_angstrom": [[1.001, 0.464, 6.163], [0.788, 9.154, 9.634], [0.733, 9.462, 5.536], [10.414, 1.648, 5.821], [6.093, 5.079, 14.914], [9.079, 9.995, 8.5], [3.467, 5.588, 7.375], [7.79, 6.24, 5.175], [2.524, 7.428, 5.55], [0.857, 7.606, 7.488], [3.625, 1.691, 6.626], [9.263, 5.832, 5.758], [7.388, 3.615, 12.103], [0.468, 9.53, 13.94], [7.081, 0.99, 12.362], [7.232, 6.168, 11.994], [9.493, 8.068, 11.216], [1.061, 4.887, 7.724], [4.677, 2.199, 15.502], [0.24, 6.236, 8.118], [2.949, 3.075, 7.113], [9.174, 3.035, 7.854], [0.988, 7.881, 5.885], [6.916, 4.832, 11.121], [3.765, 4.411, 10.966], [4.939, 6.402, 5.227], [7.831, 2.153, 5.797], [0.584, 1.276, 11.723], [0.286, 6.477, 9.697], [4.55, 7.909, 7.307], [4.679, 1.564, 10.198], [6.599, 3.22, 7.854], [0.977, 0.293, 7.769], [2.572, 4.368, 7.987], [7.934, 2.119, 11.637], [0.066, 10.446, 9.037], [0.427, 7.888, 10.51], [7.196, 9.091, 10.354], [10.41, 6.859, 5.165], [3.026, 5.515, 11.861], [3.802, 6.824, 6.342], [7.899, 2.22, 9.997], [9.294, 2.764, 6.231], [7.781, 4.754, 9.716], [5.089, 1.95, 5.959], [5.706, 8.482, 10.564], [2.983, 4.188, 9.546], [7.906, 3.385, 8.832], [1.692, 7.799, 11.511], [3.947, 0.714, 7.86], [4.301, 0.664, 12.736], [9.305, 6.053, 7.382], [0.062, 1.098, 10.158], [6.349, 5.993, 7.337], [9.955, 9.839, 15.191], [3.704, 1.554, 11.516], [7.565, 9.588, 8.831], [6.233, 4.165, 5.4], [2.038, 9.843, 14.376], [6.339, 5.727, 5.73], [6.504, 0.295, 8.605], [4.948, 0.428, 9.091], [10.504, 9.131, 16.612], [2.498, 0.951, 5.715], [7.126, 8.416, 7.812], [6.422, 2.822, 6.268], [9.533, 4.225, 5.505], [0.263, 10.386, 12.599], [5.622, 7.17, 9.618], [3.709, 3.099, 11.901], [4.592, 9.542, 9.944], [5.906, 7.376, 8.042], [1.661, 5.806, 16.483], [9.439, 1.426, 19.922], [9.241, 8.636, 17.461], [8.98, 6.97, 23.23], [5.484, 10.004, 19.2], [1.976, 8.224, 21.645], [2.214, 3.774, 16.946], [1.979, 0.249, 21.84], [3.729, 9.636, 22.129], [5.478, 8.224, 21.647], [5.515, 3.164, 19.463], [0.232, 5.82, 23.653], [3.728, 3.013, 23.6], [8.979, 5.497, 21.843], [0.229, 8.26, 23.602], [5.477, 2.974, 21.644], [7.225, 3.012, 23.599], [7.228, 8.262, 23.605], [3.73, 0.573, 23.654], [1.89, 8.321, 18.724], [1.522, 5.095, 14.618], [5.406, 4.232, 17.757], [3.729, 4.385, 22.129], [0.229, 9.635, 22.131], [0.505, 4.686, 20.051], [3.731, 3.98, 19.97], [0.229, 3.012, 23.598], [7.228, 0.573, 23.658], [1.979, 2.975, 21.644], [0.576, 0.005, 17.303], [3.805, 6.866, 20.082], [3.73, 5.822, 23.656], [10.175, 7.03, 19.647], [8.978, 8.224, 21.647], [5.481, 0.249, 21.839], [1.986, 10.264, 18.87], [2.48, 1.742, 18.516], [5.478, 5.499, 21.84], [2.313, 0.711, 11.246], [7.228, 9.635, 22.133], [10.331, 5.468, 17.12], [1.98, 6.969, 23.227], [1.911, 3.605, 18.991], [7.586, 7.705, 14.12], [6.253, 3.469, 16.043], [8.978, 0.248, 21.844], [5.311, 8.557, 17.917], [5.479, 1.72, 23.227], [7.396, 1.884, 15.338], [8.979, 1.72, 23.229], [5.478, 6.97, 23.229], [7.227, 5.823, 23.653], [3.615, 6.808, 16.43], [1.701, 6.349, 13.038], [0.455, 2.264, 15.457], [0.229, 0.572, 23.654], [1.98, 1.722, 23.227], [7.246, 9.52, 20.048], [10.68, 10.319, 20.011], [3.266, 8.682, 15.753], [7.227, 4.386, 22.129], [8.321, 0.93, 18.541], [0.23, 4.386, 22.128], [8.07, 3.664, 17.105], [7.253, 4.0, 19.995], [7.526, 6.659, 18.844], [8.639, 8.174, 19.288], [1.982, 5.5, 21.837], [1.671, 6.809, 19.922], [3.725, 8.263, 23.599], [8.978, 2.974, 21.645], [8.942, 7.061, 12.762], [2.349, 5.635, 18.439], [9.183, 1.709, 16.677], [3.19, 9.282, 12.338], [10.44, 3.508, 13.705], [1.288, 2.486, 12.562], [4.984, 9.128, 14.8], [0.199, 7.939, 13.655], [10.395, 2.644, 18.719], [5.188, 8.233, 12.056], [2.516, 1.787, 16.145], [10.197, 5.539, 12.744], [5.339, 4.75, 10.778], [1.142, 7.992, 16.229], [5.688, 6.984, 13.981], [3.699, 9.959, 20.019], [5.97, 0.644, 14.16], [9.484, 2.077, 12.177], [4.769, 6.496, 18.423], [5.564, 1.39, 18.688], [9.002, 4.937, 18.655], [3.161, 10.243, 17.021], [3.122, 7.501, 13.88]]}, "run_times": ["melt and quench of 2 cells with the learned potential PET-MAD, 64 runs (166 atoms): 2,122 to 6,489 s each on 4 vCPUs (AMD EPYC, Intel Xeon).", "r²SCAN relaxation, 128 runs (166 atoms): 437 to 18,633 s each on 16 vCPUs (AMD EPYC, Intel Xeon).", "HSE06 single point, 4 runs (166 atoms): 492 to 839 s each on 16 vCPUs (AMD EPYC)."]}